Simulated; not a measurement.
{"formula": "Ag4In3Sn", "space_group": "Pmm2", "property": "Mössbauer parameters", "of": {"nucleus": "119Sn"}, "method": {"name": "r²SCAN", "program": "dft", "known_error": "In our tests its isomer shifts missed 27 measured ones by 0.12 mm/s on average, and its splittings were typically a quarter off, and too large for tin(II)."}, "notes": ["The parameters are for atoms at rest. Velocities are for the γ ray of 23.87 keV. The splitting has the sign of eQVzz, for the excited level's tabulated quadrupole moment Q of −132 mb (Stone, IAEA, INDC(NDS)-0833, 2021).", "The isomer shift is against CaSnO₃ or SnO₂, from the density at the nucleus by a straight line that is fitted to the measured shifts of 27 sites. How well it ranks similar crystals hasn't been tested.", "Spin–orbit coupling is left out, which can move the gradients at and beside In and Sn. In our tests it moved some heavy elements' by next to nothing, and Bi's in Bi₂Se₃ by over half.", "The remaining notes are on the crystal's structure and ground state.", "r²SCAN puts grey tin, the reference for Sn, about 0.1 eV per atom too far below white tin, the metal (against the real difference in Mehl et al., arXiv:2010.07168). So a metal's formation energy can be about 0.1 eV too high for each Sn atom, as our fit to measured intermetallics also finds, with a wide scatter. That changes its energy above the hull only where elemental Sn is a competing phase."], "values": {"sites": {"Sn": {"isomer_shift_mm_per_s": 2.55, "quadrupole_splitting_mm_per_s": -0.53, "Vzz_1e21_V_per_m2": 6.33, "asymmetry": 0.21, "Vzz_axis": "along a"}}}, "structure": {"cell": {"a": 3.546, "b": 4.53, "c": 10.615}, "sites": [["Ag", "1a", 0, 0, 0], ["Ag", "1b", 0, 0.5, 0.1635], ["Ag", "1c", 0.5, 0, 0.5009], ["Ag", "1d", 0.5, 0.5, 0.6611], ["In", "1a", 0, 0, 0.7301], ["In", "1b", 0, 0.5, 0.4299], ["In", "1c", 0.5, 0, 0.2345], ["Sn", "1d", 0.5, 0.5, 0.9299]], "relaxed_in": "r²SCAN", "starting_structure": "a guess, made by putting other elements into another crystal's structure, and relaxing or resizing it with learned potentials"}, "ground_state": {"method": "r²SCAN", "program": "dft", "energy_above_hull_meV_per_atom": 68, "magnetic_order": "none"}, "notes_on_the_results": {"notes": ["By Löwdin's projections, Sn's valence shell holds 1.68 s and 2.70 p electrons, of which the p orbital along the axis of Vzz holds 0.83 electrons, and the two across it 0.93 each on average. These counts move charge from anions to cations, so they compare only between sites with like neighbours, and to about 0.03 electron. In our tests an imbalance of under 0.2 electron followed the gradient poorly. In a few test crystals an s electron was worth about +3.6 mm/s of shift, and a p electron −0.4."]}, "run_times": {"this_property": ["r²SCAN single point with electric field gradients, 2 runs (8 atoms): 18 s (1,040 k-points) and 36 s (2,376 k-points) on 16 vCPUs (AMD EPYC).", "r²SCAN single point (8 atoms, 528 k-points): 59 s on 4 vCPUs (AMD EPYC).", "Together these used 18 vCPU-minutes."]}}